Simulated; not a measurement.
{"formula": "SrIn2P2", "space_group": "P6_3/mmc", "property": "point defect", "of": {"defect": "S on P's site"}, "method": {"name": "HSE06 supercell at one k-point, with the atoms held where r²SCAN+rVV10 left them after a search in PBEsol, and corrected for its size", "program": "VASP 6.6.1, with our DFT code for the band gap and the permittivities, and pydefect 0.10.1 for the correction", "known_error": "Twenty donors' levels were 0.13 eV from measured ones on average, but the eight deeper than 0.1 eV were 0.3 off and the worst 1.2."}, "notes": ["Charges from +1 to −1 were calculated, in a supercell of 70 atoms whose images lie 10.9 Å apart. There, at one mean-value k-point, away from Γ, VASP relaxed nine defect structures with PBEsol, and then, with r²SCAN+rVV10, the best at each charge that the defect held. A relaxation stops, often at its first step in the second functional, once it is predicted to gain under 4 meV more in the first or 8 meV in the second, and that gain is counted. One that runs out of steps may have up to 50 meV left. The size correction (after Kumagai and Oba) uses a static permittivity of 14.6 to 17.9 by axis.", "Only the nearest neighbours are listed, so longer bonds may be left out.", "A shallow level's depth isn't the hybrid's own, since the model takes its mass and permittivity from the study in r²SCAN."], "caution": "The crystal's structure or ground state is in some doubt; see the notes after the results.", "structure": {"cell": {"a": 4.105, "c": 17.855}, "sites": [["Sr", "2a", 0, 0, 0], ["In", "4f", "1/3", "2/3", 0.1722], ["P", "4f", "1/3", "2/3", 0.6087]], "relaxed_in": "r²SCAN+rVV10", "starting_structure": "a measured one from the Crystallography Open Database"}, "values": {"host_band_gap_eV": 1.02, "stable_charges": [1, 0], "further_charges_may_be_stable": true, "transition_levels": [{"charges": "+1/0", "above_valence_band_eV": 1.02, "below_conduction_band_eV": 0.0, "kind": "shallow donor"}]}, "ground_state": {"method": "r²SCAN+rVV10", "program": "our DFT code", "energy_above_hull_meV_per_atom": 0, "magnetic_order": "none"}, "notes_on_the_results": {"notes": ["VASP then ran HSE06 on four of the defect's structures and on the perfect cell, with the atoms held. Those are the states that were stable in r²SCAN or might become so, and the hybrid hasn't tested any other charge. The valence-band top is the perfect cell's highest level, moved by r²SCAN's step from its k-point to the true top, and the gap of 1.0 eV is HSE06's by our DFT code.", "As the Fermi level rises through the gap, the defect's charge goes from +1 to 0. (+1/0) is shallow: no deeper state of its electron was found, and a hydrogen-like model with a calculated band mass of 0.13 free-electron masses binds it by under 0.01 eV. No negative state was found to be stable in the gap (but no starting structure put a second electron into the first one's distortion).", "Counting from the valence-band top, the study from r²SCAN+rVV10's energies, in the same gap, has (+1/0) at 0.90 eV. That study's energy at a charge of 0 isn't plain r²SCAN's, whose self-interaction tends to spread a carrier. The trapped electron's energy is taken from its orbital, as calculated in the same structure without that carrier. Not all of that study's levels are settled.", "At a charge of +1, it has 3 In at 2.74 Å and 3 Sr at 3.10 Å, where P had 3 In at 2.63 Å and 3 Sr at 3.06 Å.", "The remaining notes are on the crystal's structure and ground state.", "Learned potentials relaxed some other structures of this formula and put them higher, and DFT didn't calculate them, so one may still be lower.", "At its size, the gap in r²SCAN+rVV10 is typically 20 to 40% too narrow, by our tests, and can be under half the real one."]}, "run_times": {"this_property": ["Our DFT code, r²SCAN single point, 2 runs (10 atoms): 7 s (72 k-points) and 9 s (243 k-points) on 4 vCPUs (AMD EPYC).", "Our DFT code, r²SCAN single point with band energies, 3 runs (10 atoms): from 9 s (128 k-points, bands at 13 k-points) to 19 s (128 k-points, bands at 66 k-points) on 4 vCPUs (AMD EPYC), summing to 38 s.", "Our DFT code, HSE06 single point with band energies (10 atoms, 98 k-points, bands at 1 k-point): 42 s on 16 vCPUs (AMD EPYC).", "Our DFT code, r²SCAN DFPT Γ-point phonons, permittivity and Born charges with their ground state (10 atoms, 128 k-points, further k-points of its own for the field's response): 60 s on 16 vCPUs (AMD EPYC).", "pydefect, finite-size charge corrections, 25 runs: 2 to 6 s each on 4 vCPUs, summing to 67 s.", "Its runs, timed or not, include those on the perfect crystal, and the semilocal search for the defect's structures."]}}